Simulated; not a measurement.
{"formula": "Ba3MgAg2", "space_group": "P4/mmm", "property": "optical response and colour of a metal", "method": {"name": "r²SCAN", "program": "dft", "known_error": "In our tests on 21 metals, its reflectance near 633 nm missed the measured one by 4 percentage points in the median, but by 19 to 28 in copper, TiN and AuAl₂, and in an earlier test by 38 in VN."}, "notes": ["The spectrum is that of independent particles, without local fields or spin–orbit coupling. The free electrons' damping isn't calculated, but taken as 0.1 eV. The transitions between bands are smeared by 0.1 eV, and their lifetimes, which would smooth peaks and dips, are left out.", "A reflectance is a flat surface's at normal incidence, and the colour is that of its mirror reflection in daylight. They and ε are means over polarisations. The film is free-standing and has that mean ε, and the sunlight is AM1.5G. The sphere is far smaller than the wavelength, and a value for a range is a mean over photon energy. The dip is the lowest clear local minimum from 390 to 750 nm, and its place is only rough.", "r²SCAN puts the filled d bands of Ag too high, so any transitions from them begin too low, in a true metal by some tenths of an eV.", "The lowest plasmon is taken as the first energy at which ε₁ rises through zero with an ε₂ under 2, or under 5 if that zero is sharp. The strongest peak of energy loss can lie far higher. Over 8 eV ε₁ often grazes zero, so the plasmon can be many eV wide, and another zero could have counted. Its energy hasn't been tested against measurement."], "structure": {"cell": {"a": 4.113, "c": 12.94}, "sites": [["Ba", "1a", 0, 0, 0], ["Ba", "2g", 0, 0, 0.3116], ["Mg", "1d", 0.5, 0.5, 0.5], ["Ag", "2h", 0.5, 0.5, 0.1591]], "relaxed_in": "r²SCAN", "starting_structure": "a calculated one from the Alexandria database"}, "values": {"unscreened_plasma_energy_of_free_electrons_eV": 3.72, "polarisation_of_plasmon_and_onset": "none, as they are those of the mean ε", "lowest_plasmon_eV": 8.6, "interband_onset_eV": null, "reflectance_percent": {"450 nm": 54, "550 nm": 40, "633 nm": 32, "650 nm": 30}, "permittivity_at_633_nm": {"ε1": 3.5, "ε2": 7.8}, "dip_in_reflectance": {"wavelength_nm": 680, "reflectance_percent": 29}, "interband_ε2": {"0.5 eV": 38, "0.75 eV": 13, "1 eV": 10, "1.25 eV": 8.3, "1.5 eV": 6.6, "2 eV": 8.2, "3 eV": 7.4, "5 eV": 3.5}, "colour_CIELAB": {"L*": 70, "a*": -3, "b*": -14, "C*": 14}, "sunlight_absorbed_by_an_opaque_piece_percent": 46, "daylight_through_a_10_nm_film_percent": 38, "width_of_hyperbolic_range_eV": 0.0, "absorption_of_a_small_sphere_in_water_um2_per_um3": {"400 to 700 nm": 24, "700 to 1350 nm": 16}, "mean_interband_ε2_from_800_to_2500_nm": 12}, "ground_state": {"method": "r²SCAN", "program": "dft", "energy_above_hull_meV_per_atom": 42, "magnetic_order": "none"}, "notes_on_the_results": {"notes": ["The free electrons' plasma energy is 3.72 eV (3.7 across c and 3.8 along c). The mean ε₁ first rises through zero at 1.74 eV, but with an ε₂ of 5.3 that is too damped to count as a plasmon. The lowest zero that is sharp, or has little loss, is the plasmon at 8.60 eV. By axis, the lowest plasmons are: none under 8 eV (a zero at 1.71 eV is too damped) across c and 6.71 eV (a zero at 1.80 eV is too damped) along c.", "Up to 8 eV, the mean ε₂ of the transitions between bands has local peaks of 14 at 2.5 eV and 1.7 at 7.0 eV. It is already over 1 at 0.3 eV, the lowest energy that is looked at, so no onset is given. A clear window, in which it stays under 1 just above the plasmon, is looked for only where the plasmon lies under 5 eV.", "At 633 nm, depending on the polarisation, it reflects 33% across c and 30% along c, a contrast of 3 points.", "Between 0.5 and 5 eV, a small sphere of it in water absorbs with its most prominent peak at 4.00 eV, where its cross-section for each volume is 102 μm² per μm³ and ε is −1.7 + 3.0i for the polarisation that absorbs most. The sphere's plasmon needs ε₁ near −3.5 and a small ε₂.", "From 6.72 eV to 7.03 eV, ε₁ is negative for one polarisation and positive for another, and that is the widest of several such stretches. But to count as hyperbolic it has to be larger in size than ε₂ in both, and no such range is 0.05 eV wide. Within that stretch it comes nearest at 6.92 eV, where ε is −0.32 + 1.5i across c and 0.19 + 1.6i along c."]}, "run_times": {"this_property": ["r²SCAN single point with independent-particle optics (6 atoms, 288 k-points, 115 bands, k·p interpolation between the k-points): 76 s on 4 vCPUs (AMD EPYC)."]}}